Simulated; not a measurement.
{"formula": "TiSnGeO6", "space_group": "P-31c", "property": "Seebeck coefficient against doping and temperature", "of": {"carriers": "electrons"}, "method": {"name": "Boltzmann equation at a constant relaxation time, on HSE06's bands with spin–orbit coupling, as our own script fitted them to its levels and r²SCAN's", "program": "The DFT code and BoltzTraP2 26.3.1", "known_error": "In our only tests with gaps over 1 eV in r²SCAN, on three oxides and TiCoSb, whose gaps reach 2.2 eV, it fell short of all 14 measured coefficients, typically by a third. Our checks add no k-points between the lines that a note describes, so a value can occasionally be off by several times what they show, above all where many bands cross near an edge, as in a supercell."}, "notes": ["Each mass is that of one parabolic band with as many electrons and the same conductivity or Seebeck coefficient.", "The values without an axis are for grains of all orientations side by side.", "While one sign of carrier conducts, the coefficient depends on how the relaxation time changes with energy, and not on its length. The second set of values has scattering in proportion to the density of states, which in doped crystals missed measurements by more, nearly always falling short, and sometimes had the wrong sign.", "The highest power factor is sought among the dopings of 10¹⁷ to 10²¹ per cm³ that give the coefficient the carriers' own sign, and leave the Fermi level within 0.5 eV of the gap.", "Doping only moves the Fermi level in the static crystal's bands, which is crude at 10²¹ per cm³. Phonon drag and polarons are left out, and whether the crystal can be so doped or so heated isn't calculated.", "The remaining notes are on the crystal's structure and ground state.", "The gap in r²SCAN is typically 20 to 30% too narrow, by our tests."], "structure": {"cell": {"a": 4.95, "c": 8.871}, "sites": [["Ti", "2c", "1/3", "2/3", 0.25], ["Sn", "2b", 0, 0, 0], ["Ge", "2d", "2/3", "1/3", 0.25], ["O", "12i", 0.0093, 0.3528, 0.6331]], "relaxed_in": "r²SCAN", "starting_structure": "a calculated one from the Alexandria database"}, "values": {"net_doping_per_cm3": [1e+18, 1e+19, 1e+20, 1e+21], "seebeck_coefficient_microvolt_per_K": {"300 K": [-537, -340, -157, -46], "600 K": [-630, -432, -240, -88], "900 K": [-688, -490, -295, -127]}, "seebeck_coefficient_with_scattering_by_density_of_states_microvolt_per_K": {"300 K": [-490, -294, -115, -15], "600 K": [-573, -376, -184, -32], "900 K": [-623, -425, -230, -57]}, "seebeck_coefficient_by_axis_microvolt_per_K": {"a": {"300 K": [-538, -341, -157, -47], "600 K": [-631, -433, -241, -92], "900 K": [-693, -495, -300, -136]}, "c": {"300 K": [-536, -339, -156, -44], "600 K": [-628, -430, -238, -81], "900 K": [-680, -482, -287, -112]}}, "conductivity_over_relaxation_time_1e18_per_ohm_m_s": {"300 K": [0.031, 0.31, 3.0, 24], "600 K": [0.028, 0.28, 2.8, 23], "900 K": [0.025, 0.25, 2.4, 20]}, "conductivity_over_relaxation_time_by_axis_1e18_per_ohm_m_s": {"a": {"300 K": [0.028, 0.28, 2.7, 22], "600 K": [0.026, 0.26, 2.5, 21], "900 K": [0.023, 0.23, 2.2, 19]}, "c": {"300 K": [0.037, 0.37, 3.6, 29], "600 K": [0.034, 0.34, 3.3, 26], "900 K": [0.029, 0.29, 2.8, 23]}}, "fermi_level_above_the_conduction_band_bottom_eV": {"300 K": [-0.1, -0.04, 0.04, 0.22], "600 K": [-0.25, -0.13, 0.0, 0.21], "900 K": [-0.43, -0.25, -0.07, 0.17]}, "conductivity_mass_in_electron_masses": {"300 K": [0.91, 0.91, 0.93, 1.2], "600 K": [0.99, 1.0, 1.0, 1.2], "900 K": [1.1, 1.1, 1.2, 1.4]}, "seebeck_mass_in_electron_masses": {"300 K": [1.4, 1.4, 1.4, 1.5], "600 K": [1.4, 1.4, 1.4, 1.5], "900 K": [1.5, 1.5, 1.5, 1.6]}, "highest_power_factor_over_relaxation_time_1e10_W_per_m_K2_s": {"300 K": 7.5, "600 K": 20, "900 K": 33}, "doping_at_that_power_factor_per_cm3": {"300 K": 1e+20, "600 K": 4e+20, "900 K": 7e+20}, "seebeck_coefficient_at_that_power_factor_microvolt_per_K": {"300 K": -139, "600 K": -142, "900 K": -150}, "gap_of_these_bands_eV": 4.09}, "ground_state": {"method": "r²SCAN", "program": "dft", "energy_above_hull_meV_per_atom": 63, "magnetic_order": "none"}, "notes_on_the_results": {"notes": ["The bands are r²SCAN's, corrected by a fit to HSE06's own levels at 50 k-points. Near the edges the fit misses a point that is left out of it by about 4 meV, on average.", "The bands have a gap of 4.09 eV, against a gap of 2.93 eV in r²SCAN with spin–orbit coupling.", "Within 0.3 eV of their bottom, the conduction bands have minima at a point near k = (0.33, 0.33, 0.4) (2 valleys). Here k is in the reciprocal axes of the conventional cell. Valleys with a barrier of under 15 meV between them count as one. Where two bands cross, the interpolation can make the crossing look like a valley.", "The sums count the calculated bands' states within 1.2 eV of the band edges, with BoltzTraP2's limit on the Fermi function's argument (fd._FD_XMAX) set to 60. For the second set, our script finds the mean squared velocity at each energy in bins of 0.005 meV, on up to eight randomly shifted k-meshes.", "BoltzTraP2 interpolated the bands from 448 k-points that symmetry leaves distinct, and misses further points near the edges by about 1 meV. The crystal's lattice planes lie up to 8.9 Å apart, so each k-point near a band edge was put on a line of 20 across the zone, at right angles to those planes. As a check, the sums were repeated with lines of half as many, and with a Fourier series that is smoother from one line to the next, each time with other random shifts. That changes the given tables of Seebeck coefficients and conductivities by 3% or less, with a coefficient's size taken as at least 86 μV/K and at most 500."]}, "run_times": {"this_property": ["r²SCAN+SOC single point with band energies, 5 runs (18 atoms, 75 k-points): from 7 s (bands at 8 k-points) to 49 s (bands at 63 k-points) on 16 vCPUs (Intel Xeon), summing to 1.9 min.", "Gaussian-process model of a hybrid's correction to the bands, 4 runs: 2 to 3 s each on 4 vCPUs (Intel Xeon), summing to 9 s.", "HSE06+SOC single point with band energies, 4 runs (18 atoms, 32 k-points, light settings): from 2.2 min (bands at 9 k-points) to 5.2 min (bands at 12 k-points) on 16 vCPUs (Intel Xeon), summing to 14 min.", "r²SCAN+SOC single point with band energies, 4 runs (18 atoms, 75 k-points, bands at 82 k-points): 27 to 65 s each on 16 vCPUs (Intel Xeon), summing to 3.5 min.", "BoltzTraP2, band interpolation and Boltzmann transport, 3 runs (18 atoms, 16 bands): from 18 s (228 irreducible k-points) to 25 s (448 irreducible k-points) on 4 vCPUs (AMD EPYC), summing to 67 s.", "BoltzTraP2, band interpolation and search for valleys (18 atoms, 16 bands, 126 irreducible k-points): 2 s on 4 vCPUs (AMD EPYC).", "Together these used 5.3 vCPU-hours."]}}